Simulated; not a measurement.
{"formula": "BaPd2Se4", "space_group": "P2_1/m", "property": "surface energy and band edges", "of": {"face": "(0 1 0)", "termination": "half a plane of PdSe2, with BaPdSe2 at 1.78 Å beneath it as cut"}, "method": {"name": "r²SCAN+rVV10 on a slab, with HSE06 for the band edges that are marked so", "program": "dft", "known_error": "In our tests on ten faces, ionisation energies were on average 0.4 eV off in HSE06 and 0.8 in r²SCAN, and up to 1.1 and 1.7 too low (MgO), and seven faces' affinities 0.3 and 0.4 eV off on average, and up to 0.9 and 1.2; the surface energy is untested."}, "notes": ["The band edges are the crystal's own, and leave out the face's states in the gap.", "The cut leaves half of one plane on each side, and a face that ends in a whole plane can have very different values.", "The cut breaks 8.1 Ba–Se (3.33 to 3.58 Å) and 8.1 Pd–Se (2.45 Å) bonds per nm², for the two new faces together.", "The slab is bare and stoichiometric. A learned potential (PET-OMat) chose its cut and starting positions, from which r²SCAN+rVV10 relaxed it, with its middle held. A reconstruction may have been missed."], "caution": "Some of these results are doubtful; see the notes after them.", "values": {"surface_energy_J_per_m2": 0.82, "ionisation_energy_eV": 5.43, "electron_affinity_eV": 4.75, "ionisation_energy_hse06_eV": 5.65, "electron_affinity_hse06_eV": 4.53, "gap_at_face_eV": 0.45, "filled_surface_states_above_valence_top_eV": 0.24, "tensile_surface_stress_averaged_over_directions_N_per_m": 0.0, "outer_atoms_move_out_from_slab_middle_A": {"Pd": -1.32, "Se": {"least": -0.5, "greatest": 0.18}}}, "structure": {"cell": {"a": 6.961, "b": 7.073, "c": 7.579, "beta": 110.27}, "sites": [["Ba", "2e", 0.2805, 0.25, 0.4882], ["Pd", "2a", 0, 0, 0], ["Pd", "2e", 0.5192, 0.25, 0.0143], ["Se", "2e", 0.0443, 0.25, 0.7938], ["Se", "2e", 0.7863, 0.25, 0.4849], ["Se", "4f", 0.3724, 0.0018, 0.1533]], "relaxed_in": "r²SCAN+rVV10", "starting_structure": "a calculated one, made by putting other elements into a structure from the Materials Project or the Crystallography Open Database and relaxing it with the learned potential PET-OMat", "slab": {"atoms": 84, "thickness_A": 21.2, "surface_cell": {"a": 7.58, "b": 13.35, "gamma": 78.1}}}, "ground_state": {"method": "r²SCAN+rVV10", "program": "dft", "energy_above_hull_meV_per_atom": 0, "magnetic_order": "none"}, "notes_on_the_results": {"notes": ["Relaxing forms new Se–Se bonds of 2.40 Å.", "It moves Se atoms by up to 2.5 Å, so the values are of a face that has rearranged, and may no longer end as it was cut.", "Another cut of this face, which the learned potential puts about as low or lower, wasn't calculated to the end or failed a check.", "The remaining notes are on the crystal's structure and ground state.", "At its size, the gap in r²SCAN+rVV10 is typically 20 to 40% too narrow, by our tests, and can be under half the real one."]}, "run_times": {"this_property": ["The learned potential PET-OMat, first guess at the structure, which DFT may not use (14 atoms): 13 s on 4 vCPUs (AMD EPYC).", "The learned potential PET-OMat, screening and relaxations of candidate slabs, 3 runs (at most 128 atoms): from 85 s (1 face) to 8.0 min (16 faces) on 16 vCPUs, summing to 11 min.", "r²SCAN+rVV10 relaxation in a fixed cell, 12 runs (cell with vacuum): from 26 s (28 atoms, 16 k-points, 5 steps) to 3.7 min (84 atoms, 18 k-points, 8 steps) on 16 vCPUs (AMD EPYC), summing to 25 min.", "r²SCAN+rVV10 single point, 19 runs: from 9 s (14 atoms, 100 k-points) to 6.0 min (84 atoms, 32 k-points, cell with vacuum) on 16 vCPUs, summing to 22 min.", "r²SCAN+rVV10 single point with band energies, 4 runs (cell with vacuum): from 47 s (42 atoms, 20 k-points, bands at 16 k-points) to 5.5 min (84 atoms, 32 k-points, bands at 17 k-points) on 16 vCPUs (AMD EPYC), summing to 13 min.", "r²SCAN+rVV10 single point with band energies, 2 runs (14 atoms, bands at 1 k-point): 14 s (40 k-points) and 15 s (48 k-points) on 4 vCPUs (AMD EPYC).", "HSE06 single point with band energies (14 atoms, 40 k-points, bands at 2 k-points): 96 s on 16 vCPUs (Intel Xeon).", "HSE06 single point (14 atoms, 40 k-points): 2.9 min on 16 vCPUs (AMD EPYC).", "HSE06 single point, 4 runs (cell with vacuum): from 73 s (28 atoms, 9 k-points) to 23 min (56 atoms, 6 k-points) on 16 vCPUs, summing to 38 min.", "Together these used 30 vCPU-hours.", "These runs were for 5 cuts of its faces together."]}}